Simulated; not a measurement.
{"formula": "LuTiSi", "space_group": "P4/nmm", "property": "orbital make-up of the electronic states", "method": {"name": "r²SCAN, with Löwdin's projections of the states", "program": "our DFT code", "known_error": "In our tests on 61 crystals, our DFT code and VASP agreed within 0.05 eV on a centre and 1 point on a share nine times in ten, but another choice of orbitals often changes a share by 10 to 60% of itself, and typically moves a centre by 0.1 eV, or by 0.3 for an early metal's d and 0.7 for a metal's p."}, "notes": ["Our DFT code projects the states on free atoms' orbitals, made orthogonal by Löwdin's method, and our own script averages over energy, so counts and shares are approximate.", "A shell's centre is the mean energy of the middle 80% of its filled states, over all its element's atoms, and its marks are the means around their 10% and 90% points. Its count includes its share of the bonds, so a formally empty shell has one too.", "Energies are from the Fermi level, and states are counted down to −12 eV, or −17 for Lu 5d, Ti 3d and Si 3p. A shell may have gaps between its marks, so its centre is a mean and needn't be a level. Weight in a distant band can pull a mark far out, and the centre too.", "Densities of states are of both spins, and are converged to about 5%, except beside narrow peaks and in dips. Those at the Fermi level are averaged over about 0.1 eV, so beside a steep edge they take in its tail.", "The rest of the states lies in shells that aren't named, such as most elements' outer s, or in no orbital, as between the atoms. Most metals' empty p shells aren't projected on, so their neighbours' counts and shares take in part of that weight.", "The d shell of Lu is wide enough to take in part of the neighbours' states, so its weight in the filled states and at the Fermi level can be too high.", "r²SCAN puts Lu's filled 4f levels too high, so their centre is too shallow.", "These states are calculated without spin–orbit coupling, which would split Lu 4f.", "The remaining notes are on the crystal's structure and ground state.", "r²SCAN can give a metal moments that are too large, or that the real one lacks, and can choose the wrong order."], "values": {"filled_shells": {"Lu 5d": {"electrons_per_atom": 2.2, "centre_eV": -2.2, "lower_mark_eV": -6.8, "upper_mark_eV": -0.3}, "Lu 4f": {"electrons_per_atom": 14.0, "centre_eV": -4.64, "lower_mark_eV": -4.7, "upper_mark_eV": -4.6}, "Ti 3d": {"electrons_per_atom": 2.9, "centre_eV": -1.47, "lower_mark_eV": -3.9, "upper_mark_eV": -0.5}, "Si 3p": {"electrons_per_atom": 3.3, "centre_eV": -2.55, "lower_mark_eV": -4.3, "upper_mark_eV": -1.1}}, "states_at_the_fermi_level_per_eV_per_atom": 0.44, "mean_states_per_eV_per_atom_in_ranges_from_the_fermi_level": {"−1.5 to 0 eV": 0.75, "−0.3 to 0 eV": 0.44, "0 to 0.3 eV": 0.53, "0 to 1.5 eV": 0.66}, "shares_at_the_fermi_level_percent": {"Ti 3d": 43, "Lu 5d": 42, "Si 3p": 7, "the rest": 7}, "states_at_the_fermi_level_per_eV_per_atom_of_its_element": {"Lu 5d": 0.56, "Lu 4f": 0.002, "Ti 3d": 0.58, "Si 3p": 0.098}}, "structure": {"origin_choice": 2, "cell": {"a": 3.96, "c": 7.437}, "sites": [["Lu", "2c", 0.25, 0.25, 0.3481], ["Ti", "2a", 0.75, 0.25, 0], ["Si", "2c", 0.25, 0.25, 0.753]], "relaxed_in": "r²SCAN", "starting_structure": "a calculated one from the Materials Project"}, "ground_state": {"method": "r²SCAN", "program": "our DFT code", "energy_above_hull_meV_per_atom": 0, "magnetic_order": "ferromagnetic"}, "notes_on_the_results": {"notes": ["Within 1.5 eV of the Fermi level the density of states, per eV and atom and averaged over about 0.1 eV, is highest (1.78) at −0.80 eV. It stays above half of that from −0.97 to −0.58 eV. Within 1.5 eV of the Fermi level it is lowest (0.32) at −1.35 eV."]}, "run_times": {"this_property": ["Our DFT code, r²SCAN single point with density of states (6 atoms, 405 k-points, 2,601-point k-mesh for the density of states, spin-polarised): 29 s on 16 vCPUs (AMD EPYC)."]}}